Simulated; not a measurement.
{"formula": "Ba7Cr(BO3)6", "space_group": "P-1", "property": "Bader charges", "method": {"name": "r²SCAN+U (U = 1 eV on Cr), with Bader's analysis of the density", "program": "our DFT code", "known_error": "In our tests on over 100 crystals, our DFT code's and VASP's mean charges of an element differed by 0.01 e in the median, and by about 0.3 e at most, in perchlorates, where our DFT code's match a calculation with all the electrons."}, "notes": ["Sites are numbered by element in the order of the structure's list, and are given only where an element's atoms differ by 0.05 e or more.", "A Bader charge is not an oxidation state: in a salt it's usually smaller, and in an alloy it also counts how the atoms share the space.", "Our own script averages the atoms' charges, and gives any maximum of the density on a bond between two like atoms of a non-metal or metalloid to those atoms.", "The remaining notes are on the crystal's structure and ground state.", "The crystal's structure is within 0.1 Å of space group R-3.", "r²SCAN+U can choose the wrong magnetic order, or give one to a crystal that really has none.", "With a U, an order of the d orbitals can distort a crystal far more than it really does."], "caution": "The crystal's structure or ground state is in some doubt; see the notes after the results.", "structure": {"cell": {"a": 8.132, "b": 8.139, "c": 8.207, "alpha": 106.04, "beta": 105.63, "gamma": 105.66}, "sites": [["Ba", "1a", 0, 0, 0], ["Ba", "2i", 0.1707, 0.6593, 0.2667], ["Ba", "2i", 0.2681, 0.172, 0.6627], ["Ba", "2i", 0.3399, 0.729, 0.8281], ["Cr", "1h", 0.5, 0.5, 0.5], ["B", "2i", 0.0664, 0.314, 0.3851], ["B", "2i", 0.3138, 0.3842, 0.0657], ["B", "2i", 0.3817, 0.067, 0.3129], ["O", "2i", 0.002, 0.3106, 0.2119], ["O", "2i", 0.0432, 0.7774, 0.5426], ["O", "2i", 0.2077, 0.0022, 0.3106], ["O", "2i", 0.218, 0.4535, 0.9551], ["O", "2i", 0.2526, 0.4248, 0.4998], ["O", "2i", 0.3105, 0.2086, 0.0009], ["O", "2i", 0.4255, 0.5005, 0.2481], ["O", "2i", 0.4562, 0.96, 0.2212], ["O", "2i", 0.4928, 0.2533, 0.4274]], "relaxed_in": "r²SCAN+U (U = 1 eV on Cr)", "starting_structure": "a guess, made by putting other elements into another crystal's structure, and relaxing or resizing it with learned potentials"}, "values": {"mean_charges_e": {"Ba": 1.63, "Cr": 2.13, "B": 2.39, "O": -1.55}, "charges_of_unlike_sites_e": {"O1": -1.59, "O2": -1.59, "O3": -1.58, "O4": -1.6, "O5": -1.45, "O6": -1.59, "O7": -1.49, "O8": -1.6, "O9": -1.43}, "mean_basin_volumes_Å3": {"Ba": 24.0, "Cr": 7.1, "B": 1.7, "O": 15.6}}, "ground_state": {"method": "r²SCAN+U", "program": "our DFT code", "energy_above_hull_meV_per_atom": 19, "magnetic_order": "ferromagnetic", "kind_of_order_is_decided_in_this_method": false}, "notes_on_the_results": {"notes": ["The remaining notes are on the crystal's structure and ground state.", "The crystal's relaxation began in space group R-3 with 32 atoms in the primitive cell, and didn't keep that symmetry.", "The magnetic order is undecided, since the lowest states are too close to rank with confidence. The spins lie 8.1 Å or more apart and hardly couple, so they would be paramagnetic at all but the lowest temperatures.", "In our tests on oxides of tetravalent or pentavalent Cr, so narrow a gap in r²SCAN with a U was typically a quarter of HSE06's. So it may be several times too narrow, though the only one that we could set against measurement was too wide."]}, "run_times": {"this_property": ["Our DFT code, r²SCAN+U single point with Bader charges (32 atoms, 96 k-points, spin-polarised): 1.8 min on 16 vCPUs (AMD EPYC)."]}}